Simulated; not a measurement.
{"material": "amorphous Ge₁₈Te₅₈Se₂₄", "family": "selector and phase-change alloys", "design": {"base": "Te", "second": "Ge", "second_percent": 18, "third": "Se", "third_percent": 24, "fourth": null, "fourth_percent": 0}, "nominal_atomic_percent": {"Ge": 18.0, "Se": 24.0, "Te": 58.0}, "method": "One cell of this glass, which learned potentials quenched from the melt and DFT then relaxed. One cell's values scatter about the glass's. The melts were cooled under a load, which was chosen to bring six trial glasses near their measured densities. So fast a quench leaves more disorder than a real glass has, and the composition may really crystallise or unmix. VASP then calculated the cells in r²SCAN+rVV10 at one k-point, without spin. A cell counts as relaxed if no force is over 0.15 eV/Å. A learned potential proposes how the ions follow a strain or a field, and directions in which it slides are pinned. That can leave one cell's modulus a fifth too high. The moduli are Voigt's averages, an upper bound. Neighbours are counted within 0.4 Å of the sum of their covalent radii but not across four-membered rings, and their means are over the atoms. The mean bond length averages each kind of bond's median. The formation energy is from the elements' crystals and molecules, whose runs had their own cutoff and k-meshes, with no correction. The electrons' responses are plain r²SCAN's. The spectrum is of independent electrons on a finer mesh, with the empty bands raised by HSE06's shift. Tauc's line is fitted where α is 100,000 to 400,000 per cm. The index is at 1550 nm, from that spectrum alone. The index leaves out the defects' absorption, below the Tauc gap or under 0.25 eV in r²SCAN. A nearly gapless cell's index can be a fifth from the others'.", "check_against_measurements": {"summary": "Against measurements on chalcogenide films and glasses, this method's mean error, and its root-mean-square error in a change, were: density 3% low and 4% (32 cases, and 1 with no value); Young's modulus 14% low and 20% (32 cases); index 7% high and 11% (18 cases); dielectric constant κ 4% high and 24% (8 cases, and 2 with no value); Tauc gap 22% low and 29% (27 cases). Over amorphous materials of all sorts, they were 1% high and 2% for 50 bond lengths, and 1% high and 13% for 53 coordination numbers. Between like materials the Tauc gap did no better than predicting no change. There were too few cases to judge dielectric constant κ. No formation energy or thermal conductivity was compared.", "properties": {"density": {"bar": "met", "least_change_taken_as_resolved": "10%"}, "Young's modulus": {"bar": "missed, with an error in a change of 20%, against a bar of 13% and 44% for predicting no change", "least_change_taken_as_resolved": "22%"}, "refractive index": {"bar": "missed, with an error in a change of 11%, against a bar of 3.5% and 22% for predicting no change", "least_change_taken_as_resolved": "13%"}, "mean bond length": {"bar": "missed, with an error in a change of 2.7% among films, against a bar of 2% and 22% for predicting no change", "least_change_taken_as_resolved": "4%"}, "mean coordination number": {"bar": "missed, with an error in a change of 13% (15% among films), against a bar of 10% and 69% for predicting no change", "least_change_taken_as_resolved": "17%"}}, "failed": {"Tauc gap, between like materials": "an error in a change of 29%, against a bar of 9% and 24% for predicting no change"}}, "atoms_in_the_cell": {"Ge": 18, "Se": 24, "Te": 58}, "density_g_per_cm3": 5.157, "youngs_modulus_gpa": 18.265, "mean_coordination": 2.42, "mean_bond_length_angstrom": 2.603, "formation_energy_ev_per_atom": -0.006, "bulk_modulus_gpa": 14.564, "shear_modulus_gpa": 7.074, "failures": [], "structure_from_the_learned_potential": {"cubic_cell_side_angstrom": 14.996, "positions_angstrom": {"Ge": [[12.34, 3.783, 10.837], [6.721, 7.943, 12.934], [3.481, 8.098, 11.641], [13.085, 3.547, 2.25], [14.207, 0.632, 9.321], [6.693, 14.72, 12.147], [7.791, 3.038, 4.328], [14.537, 10.43, 3.17], [10.726, 1.193, 8.759], [0.939, 7.345, 1.403], [4.85, 2.761, 11.432], [10.066, 5.3, 5.598], [2.725, 4.693, 10.051], [1.801, 3.741, 1.891], [7.866, 11.417, 13.324], [10.778, 7.626, 8.402], [12.365, 7.42, 11.48], [10.836, 0.121, 2.253]], "Se": [[11.678, 3.905, 13.1], [14.799, 3.719, 0.526], [6.637, 3.179, 12.963], [13.627, 5.763, 10.354], [11.094, 0.136, 10.867], [11.273, 12.868, 1.498], [2.714, 3.557, 12.162], [9.05, 14.685, 3.747], [9.95, 10.283, 12.987], [6.706, 4.99, 3.405], [14.355, 2.484, 10.799], [10.116, 3.028, 4.975], [8.943, 8.175, 7.029], [11.916, 9.736, 8.445], [6.18, 9.939, 14.167], [6.062, 14.463, 14.425], [2.65, 5.949, 2.298], [4.794, 6.575, 12.925], [13.02, 9.889, 1.419], [4.671, 0.391, 11.069], [7.404, 12.596, 11.276], [10.456, 3.489, 9.383], [10.14, 6.984, 10.653], [2.04, 6.974, 10.118]], "Te": [[14.905, 11.512, 7.547], [13.598, 7.107, 2.58], [14.604, 11.624, 14.854], [7.529, 8.329, 3.463], [14.059, 9.302, 5.519], [3.483, 12.06, 13.464], [9.799, 12.679, 8.081], [3.867, 2.5, 5.222], [2.865, 4.873, 6.224], [6.203, 4.016, 1.056], [7.837, 5.755, 6.905], [13.221, 13.549, 10.542], [5.158, 8.64, 7.218], [1.29, 13.726, 13.432], [8.587, 0.16, 7.683], [1.965, 9.532, 13.236], [12.424, 1.481, 13.879], [8.43, 10.962, 3.407], [0.602, 6.805, 13.788], [12.171, 5.921, 7.01], [12.824, 7.522, 14.054], [7.102, 10.855, 7.413], [5.452, 12.937, 8.117], [1.373, 0.309, 0.931], [12.995, 1.127, 3.286], [7.436, 1.321, 2.39], [11.594, 12.78, 5.887], [7.402, 8.638, 10.53], [14.036, 12.98, 3.48], [10.642, 4.516, 1.644], [8.244, 13.298, 0.09], [2.462, 10.263, 7.531], [4.51, 11.491, 4.533], [10.411, 6.714, 3.343], [6.08, 11.994, 2.33], [4.913, 9.819, 10.304], [4.887, 8.35, 4.4], [13.203, 9.73, 10.686], [1.295, 12.695, 9.818], [1.768, 8.216, 5.797], [3.781, 2.412, 0.733], [1.121, 3.856, 8.14], [12.813, 1.069, 7.194], [9.974, 1.531, 0.233], [12.396, 13.27, 14.194], [1.304, 2.01, 3.81], [1.701, 0.241, 8.75], [2.83, 13.43, 2.394], [4.871, 14.095, 5.675], [11.176, 10.206, 5.079], [6.62, 2.772, 6.603], [5.17, 4.242, 9.329], [1.388, 13.497, 4.807], [9.872, 8.699, 14.977], [8.386, 1.676, 11.794], [14.09, 4.903, 4.206], [8.509, 6.454, 14.101], [1.805, 9.803, 1.894]]}}, "structure_relaxed_by_dft": {"cubic_cell_side_angstrom": 15.058, "positions_angstrom": {"Ge": [[12.51, 3.85, 10.935], [6.654, 7.917, 13.038], [3.377, 8.061, 11.778], [13.184, 3.599, 2.154], [14.426, 0.764, 9.203], [6.558, 14.623, 12.299], [7.754, 2.989, 4.452], [14.627, 10.542, 3.055], [10.914, 1.18, 8.87], [0.778, 7.463, 1.434], [4.735, 2.619, 11.72], [10.069, 5.238, 5.603], [2.742, 4.604, 10.196], [1.863, 3.845, 1.937], [7.805, 11.301, 13.511], [10.829, 7.69, 8.318], [12.313, 7.494, 11.433], [10.877, 0.201, 2.16]], "Se": [[12.104, 4.12, 13.266], [14.985, 3.725, 0.493], [6.563, 2.934, 13.255], [13.645, 5.877, 10.304], [11.444, 14.968, 10.816], [11.397, 12.945, 1.603], [2.591, 3.515, 12.329], [9.13, 14.78, 3.756], [9.945, 10.245, 13.245], [6.57, 4.979, 3.721], [14.468, 2.47, 10.885], [10.127, 2.964, 4.976], [9.041, 8.18, 6.85], [12.127, 9.73, 8.311], [6.185, 9.813, 14.417], [6.057, 14.415, 14.612], [2.487, 6.122, 2.4], [4.698, 6.567, 13.085], [13.061, 9.971, 1.347], [4.42, 0.23, 11.438], [7.383, 12.52, 11.46], [10.511, 3.41, 9.674], [10.104, 7.102, 10.55], [2.132, 6.899, 10.125]], "Te": [[0.289, 11.774, 7.099], [13.44, 7.205, 2.478], [14.573, 11.743, 14.723], [7.405, 8.344, 3.474], [14.168, 9.321, 5.394], [3.245, 12.114, 12.691], [9.967, 12.696, 8.036], [3.857, 2.528, 5.315], [2.949, 4.906, 6.389], [6.028, 4.738, 1.245], [7.873, 5.748, 6.951], [13.594, 13.58, 10.212], [5.257, 8.536, 7.29], [1.133, 13.852, 13.341], [8.762, 0.143, 7.775], [1.651, 9.512, 13.092], [12.44, 1.646, 13.989], [8.421, 10.923, 3.638], [0.459, 6.892, 13.839], [12.178, 5.867, 7.017], [12.724, 7.554, 14.041], [7.177, 10.72, 7.586], [5.628, 12.853, 8.47], [1.564, 0.296, 0.704], [13.024, 1.216, 3.225], [7.279, 1.151, 2.69], [11.662, 12.888, 5.794], [7.254, 8.773, 10.646], [14.3, 13.128, 3.313], [10.696, 4.46, 1.546], [8.16, 13.144, 0.248], [2.588, 10.201, 7.547], [4.706, 11.765, 4.893], [10.303, 6.578, 3.26], [6.177, 12.138, 2.493], [4.741, 9.99, 10.703], [4.823, 8.463, 4.531], [13.063, 9.842, 10.728], [1.654, 12.979, 9.37], [1.705, 8.137, 5.907], [4.081, 2.799, 0.886], [1.122, 3.928, 8.217], [12.893, 1.284, 7.177], [9.908, 1.306, 15.034], [12.308, 13.312, 14.288], [1.394, 2.13, 3.861], [1.84, 0.576, 8.462], [3.103, 13.575, 2.082], [5.343, 14.212, 6.084], [11.342, 10.287, 4.965], [6.691, 2.735, 6.777], [5.191, 4.044, 9.593], [1.705, 13.315, 4.553], [9.735, 8.628, 0.139], [8.108, 1.597, 11.707], [14.018, 5.004, 4.144], [8.589, 6.431, 13.983], [1.821, 9.847, 1.866]]}}, "run_times": ["melt and quench on a learned NEP in LAMMPS, and an anneal on PET-MAD-S 1.6, 6 runs (100 atoms): 1,088 to 1,328 s each on 4 vCPUs (AMD EPYC).", "r²SCAN+rVV10 relaxation in VASP, 6 runs (100 atoms): 1,468 to 2,317 s each on 16 vCPUs (AMD EPYC, Intel Xeon).", "r²SCAN response to a field in VASP, with no result: 152 s on 16 vCPUs (AMD EPYC).", "r²SCAN+rVV10 elastic constants in VASP, 6 runs (100 atoms): 778 to 1,574 s each on 16 vCPUs (AMD EPYC, Intel Xeon).", "HSE06 levels in VASP, 4 runs (100 atoms): 214 to 280 s each on 16 vCPUs (AMD EPYC, Intel Xeon).", "r²SCAN optical spectrum in VASP, 4 runs (100 atoms): 811 to 1,028 s each on 16 vCPUs (AMD EPYC).", "r²SCAN response to a field in VASP, 3 runs (100 atoms): 2,574 to 4,376 s each on 16 vCPUs (AMD EPYC, Intel Xeon).", "r²SCAN+rVV10 force constants in VASP, 3 runs (100 atoms): 531 to 801 s each on 16 vCPUs (AMD EPYC, Intel Xeon)."]}